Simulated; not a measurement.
{"formula": "SrPbO3", "space_group": "Pnma", "property": "the band gap in LAK, TASK, mTASK or HLE17, semilocal stand-ins for a hybrid", "method": {"name": "a meta-GGA made for gaps, starting from the crystal as relaxed in r²SCAN", "program": "VASP 6.6.1", "settings": {"functional": "HLE17"}, "run_in": "HLE17", "in_general": "Each meta-GGA is self-consistent on the ground state's structure and magnetic order, without spin–orbit coupling. Against measured gaps, our mean signed errors for s–p semiconductors and for insulators over 4.5 eV were: TASK +0.1 and −0.5 eV, mTASK +0.4 and +0.5, LAK −0.2 and −2.4, HLE17 −0.3 and −1.7, and r²SCAN −0.6 and −2.5. All were low for oxides with empty d shells, and TASK averaged −0.7 in oxides and fluorides. VASP gives the levels, and our own scripts find the band edges. Any check in GPAW calls Libxc through a wrapper of our own for LAK and HLE17, and makes some of its PAW files afresh.", "caveats": ["HLE17's authors scaled its exchange and correlation empirically, partly to match semiconductors' measured band gaps, and this crystal may have been among those used."]}, "values": {"band_gap_in_HLE17_in_eV": 1.01, "excess_of_the_least_direct_gap_over_the_band_gap_in_HLE17_in_eV": 0.02}, "structure": {"cell": {"a": 6.013, "b": 8.355, "c": 5.876}, "sites": [["Sr", "4c", 0.0491, 0.25, 0.4875], ["Pb", "4a", 0, 0, 0], ["O", "4c", 0.4639, 0.25, 0.597], ["O", "8d", 0.2045, 0.5511, 0.7016]], "relaxed_in": "r²SCAN", "starting_structure": "a measured one from the Crystallography Open Database"}, "notes_on_the_results": {"notes": ["Band gap in HLE17, by VASP, on the structure that r²SCAN gave: 1.01 eV, indirect, from the zone-boundary point k = (0.5, 0, 0.5) to Γ. The least direct gap is 1.03 eV, at Γ. Here k is in the reciprocal axes of the conventional cell.", "Band gap in r²SCAN itself, by our DFT code in the ground state: 1.00 eV, direct, at Γ."]}, "run_times": {"this_calculation": ["VASP, HLE17 ground state and band-edge search (20 atoms, 36 k-points): 8.0 min on 16 vCPUs (AMD EPYC)."]}}